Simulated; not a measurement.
{"formula": "BiIrSe", "space_group": "P2_13", "property": "infrared spectrum", "method": {"name": "r²SCAN, from the harmonic vibrations at Γ and the Born charges", "program": "dft", "known_error": "In our tests of r²SCAN on 200 measured infrared and Raman lines of 41 crystals, half of the frequencies were within 1.6% and nine in ten within 7%, soft ones worst, but no intensity was compared with a measurement."}, "notes": ["By symmetry, the optical modes are 3A + 3E, seen in Raman spectra alone; and 8T, seen in both Raman and infrared spectra.", "Only a few kinds of bond are examined in naming a mode's motion, so it may also stretch others.", "The lines are at their harmonic, transverse frequencies. Stability away from Γ wasn't calculated. Intensities are areas, averaged over directions and for a mole of the formula as it's written. A relative one has the largest as 100, and is null where symmetry forbids the line. Only the main shares of the kinetic energy are given.", "The values leave out spin–orbit coupling.", "The remaining notes are on the crystal's structure and ground state.", "Without spin–orbit coupling, the gap in r²SCAN of a compound of Pb, Bi or Po can be far wider than the real one, as it is in PbTe and Bi₂Te₃.", "With spin–orbit coupling a gap in r²SCAN is usually too narrow, so it needn't be nearer the real one than the gap without."], "values": {"infrared_active_lines": 8, "strongest_line_cm-1": 156, "its_intensity_km_per_mol": 218, "total_intensity_km_per_mol": 523, "highest_polar_longitudinal_frequency_cm-1": 215, "lines": [{"frequency_cm-1": 82, "symmetry": "A", "relative_intensity": null, "raman_active": true, "kinetic_energy": "Bi 73%, Ir 17%"}, {"frequency_cm-1": 85, "symmetry": "T", "relative_intensity": 19, "raman_active": true, "kinetic_energy": "Bi 52%, Ir 35%"}, {"frequency_cm-1": 94, "symmetry": "E", "relative_intensity": null, "raman_active": true, "kinetic_energy": "Bi 53%, Ir 44%"}, {"frequency_cm-1": 118, "symmetry": "T", "relative_intensity": 4, "raman_active": true, "kinetic_energy": "Bi 79%, Ir 19%"}, {"frequency_cm-1": 132, "symmetry": "A", "relative_intensity": null, "raman_active": true, "kinetic_energy": "Ir 79%, Bi 20%", "motion": "stretches Ir–Bi"}, {"frequency_cm-1": 137, "symmetry": "T", "relative_intensity": 46, "raman_active": true, "kinetic_energy": "Ir 90%", "motion": "stretches Ir–Bi and Ir–Se"}, {"frequency_cm-1": 151, "symmetry": "E", "relative_intensity": null, "raman_active": true, "kinetic_energy": "Bi 41%, Ir 34%, Se 25%", "motion": "stretches Ir–Bi"}, {"frequency_cm-1": 156, "symmetry": "T", "relative_intensity": 100, "raman_active": true, "kinetic_energy": "Bi 47%, Ir 36%, Se 17%", "motion": "stretches Ir–Bi"}, {"frequency_cm-1": 168, "symmetry": "T", "relative_intensity": 18, "raman_active": true, "kinetic_energy": "Bi 55%, Ir 43%", "motion": "stretches Ir–Bi"}, {"frequency_cm-1": 196, "symmetry": "A", "relative_intensity": null, "raman_active": true, "kinetic_energy": "Se 90%"}, {"frequency_cm-1": 196, "symmetry": "E", "relative_intensity": null, "raman_active": true, "kinetic_energy": "Se 72%, Ir 23%", "motion": "stretches Ir–Se"}, {"frequency_cm-1": 198, "symmetry": "T", "relative_intensity": 1, "raman_active": true, "kinetic_energy": "Se 93%", "motion": "stretches Ir–Se"}, {"frequency_cm-1": 206, "symmetry": "T", "relative_intensity": 41, "raman_active": true, "kinetic_energy": "Se 76%, Ir 23%", "motion": "stretches Ir–Se"}, {"frequency_cm-1": 213, "symmetry": "T", "relative_intensity": 11, "raman_active": true, "kinetic_energy": "Se 79%"}]}, "structure": {"cell": {"a": 6.345}, "sites": [["Bi", "4a", 0.3703, 0.3703, 0.3703], ["Ir", "4a", 0.0132, 0.0132, 0.0132], ["Se", "4a", 0.6208, 0.6208, 0.6208]], "relaxed_in": "r²SCAN", "starting_structure": "a calculated one from the Materials Project"}, "ground_state": {"method": "r²SCAN", "program": "dft", "energy_above_hull_meV_per_atom": 0, "magnetic_order": "none"}, "notes_on_the_results": {"notes": ["The Born charges, as means over directions and each element's atoms, are 3.89 for Bi, −4.15 for Ir and 0.26 for Se. A line's dipole needn't follow from the mean Born charges, since their principal values run from −6.04 to −3.21 for Ir and from −0.08 to 0.96 for Se. A flat surface's strongest phonon polariton, at which the permittivity is −1, lies at 171 cm⁻¹."]}, "run_times": {"this_property": ["r²SCAN DFPT Γ-point phonons, permittivity and Born charges with their ground state (12 atoms, 5×5×5 k-mesh, further k-points of its own for the field's response): 78 s on 16 vCPUs (AMD EPYC)."]}}